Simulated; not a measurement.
{"formula": "Ti2MoZn", "space_group": "P4/mmm", "property": "orbital make-up of the electronic states", "method": {"name": "r²SCAN, with Löwdin's projections of the states", "program": "our DFT code", "known_error": "In our tests on 61 crystals, our DFT code and VASP agreed within 0.05 eV on a centre and 1 point on a share nine times in ten, but another choice of orbitals often changes a share by 10 to 60% of itself, and typically moves a centre by 0.1 eV, or by 0.3 for an early metal's d and 0.7 for a metal's p."}, "notes": ["Our DFT code projects the states on free atoms' orbitals, made orthogonal by Löwdin's method, and our own script averages over energy, so counts and shares are approximate.", "A shell's centre is the mean energy of the middle 80% of its filled states, over all its element's atoms, and its marks are the means around their 10% and 90% points. Its count includes its share of the bonds, so a formally empty shell has one too.", "In our tests against measurement (in arXiv:1505.05245 and arXiv:2007.11150), r²SCAN put the d states of Zn and Cd 1.6 to 3.2 eV too high.", "Energies are from the Fermi level, and states are counted down to −17 eV. A shell may have gaps between its marks, so its centre is a mean and needn't be a level. Weight in a distant band can pull a mark far out, and the centre too.", "Densities of states are of both spins, and are converged to about 5%, except beside narrow peaks and in dips. Those at the Fermi level are averaged over about 0.1 eV, so beside a steep edge they take in its tail.", "The rest of the states lies in shells that aren't named, such as most elements' outer s, or in no orbital, as between the atoms. Most metals' empty p shells aren't projected on, so their neighbours' counts and shares take in part of that weight."], "values": {"filled_shells": {"Ti 3d": {"electrons_per_atom": 3.0, "centre_eV": -1.44, "lower_mark_eV": -3.5, "upper_mark_eV": -0.2}, "Mo 4d": {"electrons_per_atom": 5.6, "centre_eV": -1.77, "lower_mark_eV": -3.2, "upper_mark_eV": -0.6}, "Zn 3d": {"electrons_per_atom": 9.9, "centre_eV": -7.13, "lower_mark_eV": -7.3, "upper_mark_eV": -7.0}}, "states_at_the_fermi_level_per_eV_per_atom": 0.92, "mean_states_per_eV_per_atom_in_ranges_from_the_fermi_level": {"−1.5 to 0 eV": 1.18, "−0.3 to 0 eV": 1.08, "0 to 0.3 eV": 0.76, "0 to 1.5 eV": 0.66}, "shares_at_the_fermi_level_percent": {"Ti 3d": 58, "Mo 4d": 17, "Zn 3d": 1, "the rest": 24}, "states_at_the_fermi_level_per_eV_per_atom_of_its_element": {"Ti 3d": 1.07, "Mo 4d": 0.65, "Zn 3d": 0.022}}, "structure": {"cell": {"a": 3.219, "c": 6.046}, "sites": [["Ti", "2g", 0, 0, 0.238], ["Mo", "1c", 0.5, 0.5, 0], ["Zn", "1d", 0.5, 0.5, 0.5]], "relaxed_in": "r²SCAN", "starting_structure": "a calculated one from the Open Quantum Materials Database"}, "ground_state": {"method": "r²SCAN", "program": "our DFT code", "energy_above_hull_meV_per_atom": 0, "magnetic_order": "none"}, "notes_on_the_results": {"notes": ["Within 1.5 eV of the Fermi level the density of states, per eV and atom and averaged over about 0.1 eV, is highest (1.66) at −1.20 eV. It stays above half of that from −1.68 to +0.08 eV, which reaches beyond those 1.5 eV. Within 1.5 eV of the Fermi level it is lowest (0.32) at +0.80 eV."]}, "run_times": {"this_property": ["Our DFT code, r²SCAN single point with density of states (4 atoms, 726 k-points, 4,400-point k-mesh for the density of states): 17 s on 4 vCPUs (AMD EPYC)."]}}